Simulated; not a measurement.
{"material": "amorphous SiO₂/largely crystalline HfO₂ with an oxide layer of 50% Ta and 50% Y", "family": "dipole layers between amorphous silica and largely crystalline hafnia", "design": {"dopant": "Y", "codopant": "Ta", "share": 50}, "added_cations_1e14_per_cm2": {"Ta": 3.63, "Y": 3.63}, "method": "Learned potentials made this structure. NEP89 quenched the two films, and PET-MAD relaxed them, and then, with every mass set to 25 u, melted the middle of the stack at 5000 K, held it at 3200 K for 4.5 ps, cooled it to 1400 K in 9 ps and then to 100 K, and relaxed it. r²SCAN at 500 eV (PAW, Γ point, dipole correction) then relaxed it for up to 12 steps, towards 0.12 eV/Å. Atoms tagged 0 stayed where the potentials put them, and those tagged 2 moved as one body. The undoped stacks' and crystalline oxides' values were calculated beforehand in the DFT code, with the same PAW files. A threshold shift is the vacuum step of a blank, which is the same stack with a layer of HfO₂, less this stack's.", "check_against_measurements": "This method missed its check: for six elements, differences between mean shifts were 0.32 V off, where 0.25 was allowed and predicting no change gives 0.44. That supports a large change's direction, and not its size. The other quantities are unchecked. Measured with Y alone, in other stacks: −0.14 V for 0.1 nm of its oxide, and −0.22 V for 0.7 nm (Zheng et al., IEEE Transactions on Electron Devices, 2022).", "limits": "There is no silicon channel, gate metal or fixed charge, and the layer was put at the interface by hand. The potentials have no explicit long-range electrostatics. PET-MAD's energies favour large dipoles more than r²SCAN's do, so it probably exaggerates differences between layers. The slab's free faces can set its gap. The melt's height is fixed by an assumed volume for each oxide, which the added thickness mostly repeats.", "note": "This is one small glass. Its step scatters from glass to glass by 0.6 to 1.2 V, depending on the layer, so only the mean of many is a prediction. A state's shares are as the DFT code divides it among the atoms, and another division would give other shares.", "zero_of_the_shifts": "The blank only adds HfO₂ to HfO₂, which should shift nothing, yet its vacuum step lies 0.26 ± 0.05 V from that of the stack with no layer, for an unknown cause. So the zero of these shifts is unsure by about that much, and those from the blank were mostly more negative than the measured ones. This layer's mean shift is negative from the blank and positive from the stack with no layer, so the calculation doesn't show which way it moves a threshold.", "threshold_shift_of_all_cells_V": {"mean": -0.255, "standard_error": 0.076, "cells": 125, "mean_from_the_stack_with_no_layer": 0.014}, "r2SCAN": {"vacuum_step_hafnia_less_silica_eV": -0.709, "slab_gap_eV": 4.101, "highest_filled_state_shares": {"O": 0.95, "Si": 0.0, "Hf": 0.05, "Y": 0.0, "Ta": 0.0}, "lowest_empty_state_shares": {"O": 0.33, "Si": 0.0, "Hf": 0.14, "Y": 0.01, "Ta": 0.52}, "threshold_shift_V": -1.113, "largest_force_left_eV_per_angstrom": 0.075, "dopants": {"Ta": {"effective_coordination_number": 4.99, "oxygen_bond_angstrom": 1.926, "share_of_its_oxygens_on_Si": 0.16, "share_of_its_oxygens_on_Hf": 0.58}, "Y": {"effective_coordination_number": 5.28, "oxygen_bond_angstrom": 2.279, "share_of_its_oxygens_on_Si": 0.47, "share_of_its_oxygens_on_Hf": 0.37}}, "Si_O_Si_bridges": 41, "oxygens_on_one_Si": 13, "O_O_bonds": 0}, "structure_from_the_learned_potentials": {"cell_angstrom": [10.5, 10.5, 29.0], "elements": "O O Si O O O O O O Si Si Si Si O O Si O Si O O O Si Si O O Si O O Si O O O O Si O Si Si O O Si O O O O O O O O Si O O O Si O O O O Si Si Si Si O Si Si O O O O O Si O O Hf O O Hf O Hf Hf O O O Hf Hf O O Hf O Hf O Hf O O O Hf O Hf O O O O O Hf O O O O O O O O O O O O O O O O Hf O O Hf Hf O O O Hf O O Hf Hf O O O Hf O O Hf Hf O Hf Hf Hf Y O Ta O O O Ta Ta O O O O O O O Y O O Y Y O O Ta O", "tags": "110010010100100011101110111010101001111001101001011001010110000100111010212121212121211122222212111112212222111211112111111211222211222212212122111111111111111111111111", "positions_angstrom": [[1.056, 6.592, 14.824], [4.259, 8.477, 9.692], [0.344, 5.976, 5.985], [9.718, 9.804, 5.174], [4.269, 3.039, 10.321], [4.152, 6.838, 7.672], [7.251, 0.693, 5.058], [6.664, 1.205, 16.505], [0.529, 8.757, 7.293], [7.864, 1.404, 10.039], [0.458, 9.596, 8.665], [3.5, 6.407, 6.245], [6.046, 5.566, 11.631], [6.832, 5.11, 6.535], [0.654, 3.058, 7.717], [5.507, 4.121, 6.404], [7.049, 0.094, 9.475], [9.47, 9.832, 11.358], [8.219, 5.553, 9.024], [6.113, 8.684, 7.678], [1.006, 2.758, 10.164], [5.534, 3.612, 9.509], [8.729, 5.724, 10.537], [4.323, 5.068, 5.788], [0.517, 9.84, 12.073], [1.972, 0.165, 12.373], [7.699, 5.199, 11.618], [5.189, 3.599, 7.912], [0.228, 2.091, 8.932], [5.562, 2.706, 5.532], [8.8, 8.676, 12.255], [8.28, 10.356, 7.261], [9.185, 1.725, 13.948], [6.818, 10.139, 7.945], [4.544, 0.043, 5.142], [1.125, 7.923, 15.796], [1.229, 3.073, 11.724], [3.017, 10.244, 11.229], [10.058, 6.351, 11.014], [5.759, 1.071, 5.695], [3.595, 9.379, 7.292], [5.99, 7.026, 12.243], [6.822, 2.666, 9.981], [9.48, 6.137, 6.915], [2.562, 3.92, 12.043], [8.721, 3.647, 7.266], [3.735, 7.748, 5.283], [1.724, 8.962, 9.413], [0.486, 8.895, 5.658], [9.15, 2.008, 9.258], [3.012, 2.92, 19.878], [1.92, 6.02, 6.463], [4.563, 8.34, 8.096], [8.597, 0.728, 11.359], [1.916, 9.595, 5.214], [5.717, 5.16, 10.047], [0.292, 7.362, 5.089], [2.868, 8.757, 10.527], [4.093, 3.321, 11.922], [8.717, 0.44, 5.79], [3.476, 9.358, 5.664], [0.119, 4.393, 5.507], [10.071, 3.192, 6.501], [9.966, 3.124, 13.924], [9.642, 1.796, 5.788], [0.574, 0.648, 8.289], [2.353, 7.745, 11.666], [1.362, 1.638, 12.409], [2.66, 0.056, 13.829], [8.234, 5.179, 7.402], [9.737, 9.444, 9.771], [5.866, 0.78, 7.291], [6.52, 5.78, 22.415], [8.238, 7.793, 18.342], [4.771, 6.894, 22.124], [8.23, 4.047, 19.781], [6.519, 4.407, 23.887], [4.692, 4.161, 19.839], [1.273, 3.116, 23.515], [9.842, 5.678, 16.605], [3.022, 4.407, 23.886], [1.084, 5.51, 18.341], [8.272, 8.367, 23.511], [2.959, 1.413, 18.463], [1.274, 9.622, 21.928], [6.51, 8.173, 20.187], [6.592, 1.41, 18.56], [6.497, 0.219, 20.271], [3.02, 5.78, 22.413], [3.021, 9.657, 23.887], [10.021, 0.534, 22.411], [10.021, 4.41, 23.888], [3.021, 1.966, 23.942], [6.521, 7.216, 23.94], [1.36, 9.376, 19.833], [1.273, 4.371, 21.931], [8.331, 9.274, 19.847], [10.106, 3.038, 19.896], [8.25, 2.652, 18.283], [8.256, 0.138, 18.442], [6.529, 5.49, 20.323], [8.269, 4.372, 21.932], [8.272, 3.116, 23.515], [0.342, 7.88, 17.241], [10.021, 1.968, 23.939], [3.02, 7.216, 23.938], [4.771, 1.645, 22.125], [10.021, 7.219, 23.939], [6.593, 0.618, 13.848], [9.798, 5.596, 20.159], [8.055, 5.386, 18.118], [8.27, 9.621, 21.927], [9.67, 1.124, 16.457], [10.031, 0.233, 20.26], [4.67, 2.706, 18.022], [2.985, 0.325, 20.256], [8.271, 6.896, 22.124], [3.059, 5.382, 20.335], [6.427, 2.964, 19.956], [4.629, 0.9, 14.314], [5.198, 8.11, 17.982], [3.209, 0.596, 16.374], [9.95, 1.459, 18.488], [6.521, 0.531, 22.414], [3.005, 8.338, 19.662], [1.369, 2.753, 17.888], [10.02, 9.66, 23.881], [1.272, 8.366, 23.511], [4.771, 9.618, 21.93], [1.273, 1.648, 22.124], [6.496, 6.751, 18.719], [1.379, 4.154, 19.78], [4.772, 4.369, 21.929], [6.522, 1.966, 23.941], [6.522, 9.657, 23.886], [4.772, 8.364, 23.513], [10.216, 8.158, 19.765], [8.271, 1.647, 22.123], [3.021, 0.531, 22.415], [4.193, 9.258, 16.647], [1.271, 6.896, 22.123], [4.773, 9.265, 19.859], [10.02, 5.782, 22.415], [4.772, 3.115, 23.513], [1.299, 4.687, 16.211], [2.65, 8.194, 16.276], [8.164, 5.346, 15.799], [5.167, 5.222, 18.159], [4.28, 1.928, 12.667], [0.775, 2.985, 14.887], [8.009, 0.766, 15.249], [4.824, 3.946, 16.521], [6.577, 4.359, 15.978], [0.597, 9.102, 14.822], [10.413, 3.697, 12.443], [5.082, 9.357, 14.928], [4.732, 0.119, 18.332], [7.579, 6.844, 15.009], [5.165, 4.447, 12.446], [6.909, 8.549, 13.639], [8.977, 4.31, 14.472], [4.529, 2.634, 15.249], [1.131, 0.669, 15.517], [0.533, 7.565, 12.777], [3.398, 4.984, 16.104], [1.25, 0.17, 18.23], [9.904, 6.639, 18.428], [8.221, 9.496, 15.165]]}, "structure_after_r2SCAN": {"cell_angstrom": [10.5, 10.5, 29.0], "elements": "O O Si O O O O O O Si Si Si Si O O Si O Si O O O Si Si O O Si O O Si O O O O Si O Si Si O O Si O O O O O O O O Si O O O Si O O O O Si Si Si Si O Si Si O O O O O Si O O Hf O O Hf O Hf Hf O O O Hf Hf O O Hf O Hf O Hf O O O Hf O Hf O O O O O Hf O O O O O O O O O O O O O O O O Hf O O Hf Hf O O O Hf O O Hf Hf O O O Hf O O Hf Hf O Hf Hf Hf Y O Ta O O O Ta Ta O O O O O O O Y O O Y Y O O Ta O", "tags": "110010010100100011101110111010101001111001101001011001010110000100111010212121212121211122222212111112212222111211112111111211222211222212212122111111111111111111111111", "positions_angstrom": [[0.791, 6.392, 14.703], [4.253, 8.455, 9.686], [0.344, 5.976, 5.985], [9.718, 9.804, 5.174], [4.211, 2.959, 10.278], [4.152, 6.838, 7.672], [7.251, 0.693, 5.058], [6.323, 0.894, 16.247], [0.529, 8.757, 7.293], [7.853, 1.389, 10.026], [0.458, 9.596, 8.665], [3.5, 6.407, 6.245], [5.937, 5.477, 11.584], [6.832, 5.11, 6.535], [0.654, 3.058, 7.717], [5.507, 4.121, 6.404], [7.03, 0.083, 9.47], [9.4, 9.753, 11.305], [8.175, 5.542, 9.018], [6.113, 8.684, 7.678], [0.988, 2.722, 10.162], [5.49, 3.548, 9.5], [8.663, 5.666, 10.538], [4.323, 5.068, 5.788], [0.439, 9.73, 12.03], [1.891, 0.038, 12.314], [7.61, 5.187, 11.615], [5.189, 3.599, 7.912], [0.209, 2.086, 8.923], [5.562, 2.706, 5.532], [8.702, 8.575, 12.142], [8.28, 10.356, 7.261], [9.021, 1.418, 13.818], [6.818, 10.139, 7.945], [4.544, 0.043, 5.142], [0.9, 7.683, 15.734], [1.157, 2.962, 11.738], [2.971, 10.184, 11.185], [10.031, 6.206, 11.008], [5.759, 1.071, 5.695], [3.595, 9.379, 7.292], [5.791, 6.951, 12.116], [6.796, 2.638, 9.99], [9.48, 6.137, 6.915], [2.505, 3.781, 12.076], [8.721, 3.647, 7.266], [3.735, 7.748, 5.283], [1.709, 8.919, 9.392], [0.486, 8.895, 5.658], [9.125, 2.009, 9.228], [2.715, 2.477, 19.771], [1.92, 6.02, 6.463], [4.563, 8.34, 8.096], [8.604, 0.688, 11.311], [1.916, 9.595, 5.214], [5.649, 5.094, 10.011], [0.292, 7.362, 5.089], [2.847, 8.69, 10.504], [4.038, 3.188, 11.888], [8.717, 0.44, 5.79], [3.476, 9.358, 5.664], [0.119, 4.393, 5.507], [10.071, 3.192, 6.501], [9.743, 2.85, 13.828], [9.642, 1.796, 5.788], [0.574, 0.648, 8.289], [2.32, 7.682, 11.636], [1.292, 1.51, 12.377], [2.556, -0.132, 13.765], [8.234, 5.179, 7.402], [9.709, 9.409, 9.719], [5.866, 0.78, 7.291], [6.179, 5.322, 22.217], [7.912, 7.421, 18.157], [4.43, 6.436, 21.926], [7.888, 3.656, 19.584], [6.177, 3.949, 23.689], [4.365, 3.747, 19.655], [0.931, 2.659, 23.317], [9.505, 5.554, 16.4], [2.681, 3.95, 23.688], [0.703, 5.088, 18.179], [7.93, 7.909, 23.313], [2.66, 1.022, 18.321], [0.932, 9.164, 21.73], [6.164, 7.744, 20.021], [6.268, 1.025, 18.364], [6.206, -0.21, 20.068], [2.678, 5.322, 22.214], [2.679, 9.199, 23.689], [9.68, 0.076, 22.213], [9.68, 3.952, 23.69], [2.68, 1.509, 23.744], [6.18, 6.759, 23.742], [1.028, 8.947, 19.593], [0.931, 3.913, 21.733], [7.968, 8.899, 19.647], [9.766, 2.641, 19.739], [7.926, 2.276, 18.092], [7.925, -0.241, 18.214], [6.212, 5.062, 20.119], [7.928, 3.914, 21.734], [7.93, 2.658, 23.317], [0.194, 7.585, 17.222], [9.68, 1.511, 23.741], [2.679, 6.758, 23.74], [4.43, 1.187, 21.926], [9.68, 6.762, 23.741], [6.488, 0.305, 13.639], [9.406, 5.206, 19.964], [7.721, 4.998, 17.886], [7.928, 9.163, 21.729], [9.414, 0.855, 16.314], [9.681, -0.189, 20.06], [4.33, 2.377, 17.85], [2.663, -0.134, 20.062], [7.929, 6.438, 21.925], [2.716, 4.951, 20.118], [6.097, 2.536, 19.766], [4.542, 0.661, 14.193], [4.928, 7.764, 17.781], [2.933, 0.249, 16.309], [9.638, 1.084, 18.356], [6.179, 0.073, 22.216], [2.678, 7.916, 19.427], [1.073, 2.373, 17.782], [9.679, 9.202, 23.683], [0.931, 7.909, 23.313], [4.429, 9.16, 21.732], [0.931, 1.19, 21.926], [6.173, 6.37, 18.54], [1.075, 3.7, 19.589], [4.431, 3.911, 21.731], [6.18, 1.509, 23.742], [6.18, 9.2, 23.688], [4.43, 7.906, 23.315], [9.861, 7.754, 19.637], [7.929, 1.19, 21.925], [2.679, 0.073, 22.217], [3.973, 8.954, 16.46], [0.929, 6.439, 21.924], [4.433, 8.848, 19.668], [9.679, 5.324, 22.217], [4.431, 2.658, 23.315], [0.969, 4.506, 16.04], [2.466, 7.843, 16.105], [7.828, 5.078, 15.638], [4.816, 4.879, 18.007], [4.263, 1.772, 12.578], [0.531, 2.735, 14.817], [7.822, 0.472, 15.131], [4.481, 3.672, 16.369], [6.192, 4.136, 15.75], [0.41, 8.903, 14.79], [10.281, 3.511, 12.411], [4.904, 9.107, 14.769], [4.467, -0.242, 18.18], [7.288, 6.558, 14.798], [5.112, 4.319, 12.401], [6.734, 8.371, 13.501], [8.688, 3.961, 14.392], [4.154, 2.334, 15.133], [0.926, 0.475, 15.416], [0.461, 7.45, 12.706], [3.063, 4.707, 15.935], [0.923, -0.187, 18.053], [9.592, 6.288, 18.293], [8.038, 9.206, 15.093]]}, "run_times": ["melt and quench of 2 cells with the learned potential PET-MAD, 64 runs (168 atoms): 2,266 to 6,217 s each on 4 vCPUs (AMD EPYC, Intel Xeon).", "r²SCAN relaxation, 128 runs (168 atoms): 132 to 744 s each on 16 vCPUs (AMD EPYC, Intel Xeon).", "HSE06 single point, 4 runs (168 atoms): 416 to 631 s each on 16 vCPUs (AMD EPYC)."]}